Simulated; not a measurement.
{"material": "amorphous SiO₂/largely crystalline HfO₂ with an oxide layer of 75% In and 25% Ca", "family": "dipole layers between amorphous silica and largely crystalline hafnia", "design": {"dopant": "Ca", "codopant": "In", "share": 75}, "added_cations_1e14_per_cm2": {"Ca": 1.81, "In": 5.44}, "method": "Learned potentials made this structure. NEP89 quenched the two films, and PET-MAD relaxed them, and then, with every mass set to 25 u, melted the middle of the stack at 5000 K, held it at 3200 K for 4.5 ps, cooled it to 1400 K in 9 ps and then to 100 K, and relaxed it. r²SCAN at 500 eV (PAW, Γ point, dipole correction) then relaxed it for up to 12 steps, towards 0.12 eV/Å. Atoms tagged 0 stayed where the potentials put them, and those tagged 2 moved as one body. The undoped stacks' and crystalline oxides' values were calculated beforehand in the DFT code, with the same PAW files. A threshold shift is the vacuum step of a blank, which is the same stack with a layer of HfO₂, less this stack's.", "check_against_measurements": "This method missed its check: for six elements, differences between mean shifts were 0.32 V off, where 0.25 was allowed and predicting no change gives 0.44. That supports a large change's direction, and not its size. The other quantities are unchecked. No measured shift was compared for Ca. No measured shift was compared for In.", "limits": "There is no silicon channel, gate metal or fixed charge, and the layer was put at the interface by hand. The potentials have no explicit long-range electrostatics. PET-MAD's energies favour large dipoles more than r²SCAN's do, so it probably exaggerates differences between layers. The slab's free faces can set its gap. The melt's height is fixed by an assumed volume for each oxide, which the added thickness mostly repeats.", "note": "This is one small glass. Its step scatters from glass to glass by 0.6 to 1.2 V, depending on the layer, so only the mean of many is a prediction. A state's shares are as the DFT code divides it among the atoms, and another division would give other shares.", "zero_of_the_shifts": "The blank only adds HfO₂ to HfO₂, which should shift nothing, yet its vacuum step lies 0.26 ± 0.05 V from that of the stack with no layer, for an unknown cause. So the zero of these shifts is unsure by about that much, and those from the blank were mostly more negative than the measured ones.", "threshold_shift_of_all_cells_V": {"mean": -0.485, "standard_error": 0.079, "cells": 127, "mean_from_the_stack_with_no_layer": -0.219}, "r2SCAN": {"vacuum_step_hafnia_less_silica_eV": -0.295, "slab_gap_eV": 2.844, "highest_filled_state_shares": {"O": 0.95, "Si": 0.0, "Hf": 0.04, "Ca": 0.0, "In": 0.0}, "lowest_empty_state_shares": {"O": 0.54, "Si": 0.03, "Hf": 0.05, "Ca": 0.01, "In": 0.37}, "threshold_shift_V": -1.264, "largest_force_left_eV_per_angstrom": 0.076, "dopants": {"Ca": {"effective_coordination_number": 3.88, "oxygen_bond_angstrom": 2.313, "share_of_its_oxygens_on_Si": 0.44, "share_of_its_oxygens_on_Hf": 0.56}, "In": {"effective_coordination_number": 4.79, "oxygen_bond_angstrom": 2.136, "share_of_its_oxygens_on_Si": 0.33, "share_of_its_oxygens_on_Hf": 0.67}}, "Si_O_Si_bridges": 43, "oxygens_on_one_Si": 10, "O_O_bonds": 0}, "structure_from_the_learned_potentials": {"cell_angstrom": [10.5, 10.5, 29.0], "elements": "O O Si O O O O Si Si O O Si O O O Si O O Si Si Si O O Si O O O Si O O Si Si O O O O O Si Si O O O Si Si O O Si O O Si O O O O O O O O O Si O Si Si O O O O Si Si O O Si O Hf O Hf O Hf Hf O O Hf Hf O O O O Hf O O O O O O O Hf O Hf O Hf O Hf O O Hf O O Hf O O O Hf O Hf O O O O O Hf O O O Hf O O O O Hf Hf O Hf Hf Hf O O O Hf O O O O O Hf O O O O Ca O In In O O In Ca In O O In O In O", "tags": "0111010001010011100100100000110011000100101011101110101000011010111101111122111211212222112221121111121221112222222211111211121212211212222112221111111111111111111", "positions_angstrom": [[2.293, 9.936, 7.214], [7.74, 0.483, 9.989], [5.569, 7.897, 11.93], [2.804, 5.286, 10.961], [10.026, 10.475, 7.419], [9.583, 7.466, 11.89], [7.614, 9.796, 6.11], [3.198, 8.731, 6.62], [0.568, 2.601, 8.687], [9.839, 2.95, 13.95], [9.346, 1.275, 5.322], [5.194, 0.073, 13.506], [1.461, 1.271, 8.695], [9.196, 4.045, 5.454], [3.702, 5.476, 13.51], [6.576, 6.226, 9.831], [2.605, 1.676, 19.391], [6.15, 9.936, 8.266], [1.002, 10.329, 8.114], [10.268, 4.462, 13.548], [3.392, 6.002, 7.496], [3.493, 7.612, 7.773], [6.46, 7.048, 13.046], [0.441, 7.893, 5.82], [5.853, 1.203, 6.304], [0.282, 7.858, 7.461], [1.754, 5.787, 7.562], [6.083, 5.442, 6.762], [8.184, 5.985, 10.14], [4.893, 0.45, 10.299], [0.398, 6.431, 8.272], [9.341, 2.633, 6.243], [5.757, 5.157, 10.678], [3.803, 2.856, 10.528], [2.081, 8.043, 5.548], [0.166, 2.857, 7.145], [4.703, 9.292, 6.138], [3.038, 4.172, 9.815], [6.062, 10.117, 6.65], [10.09, 9.16, 5.238], [7.861, 1.03, 18.331], [6.029, 2.026, 8.765], [2.971, 6.24, 12.267], [9.2, 10.286, 6.014], [0.976, 9.508, 9.551], [1.548, 3.701, 9.35], [1.024, 10.251, 11.006], [9.614, 5.577, 7.676], [10.136, 0.545, 11.217], [3.804, 1.314, 11.149], [9.682, 2.423, 9.532], [6.267, 6.156, 8.204], [4.013, 7.433, 11.902], [4.55, 5.86, 6.295], [2.346, 0.686, 11.198], [10.116, 6.56, 5.308], [7.469, 5.895, 5.988], [5.995, 3.833, 6.765], [8.076, 2.392, 7.223], [6.234, 0.526, 9.406], [4.122, 10.054, 14.598], [9.087, 5.544, 6.099], [8.947, 1.433, 10.601], [3.85, 4.76, 8.466], [1.072, 9.259, 12.26], [9.814, 4.902, 12.017], [6.219, 7.721, 10.444], [0.341, 7.95, 12.842], [6.465, 2.39, 7.248], [8.159, 2.236, 11.722], [0.267, 6.361, 9.866], [9.557, 6.12, 10.963], [6.688, 3.683, 13.385], [9.004, 1.412, 19.754], [4.682, 0.545, 21.752], [8.174, 1.807, 23.331], [9.564, 4.131, 20.042], [10.406, 5.485, 16.645], [1.634, 3.431, 18.732], [6.42, 2.958, 23.76], [4.251, 10.373, 18.053], [6.519, 6.993, 17.193], [9.92, 4.393, 22.229], [2.916, 4.372, 20.092], [4.681, 5.795, 21.747], [9.927, 0.516, 23.705], [1.171, 0.55, 21.748], [4.676, 7.054, 23.328], [2.323, 2.211, 15.121], [6.849, 6.056, 15.38], [9.93, 8.208, 23.758], [8.177, 8.523, 21.945], [4.679, 8.522, 21.94], [4.76, 7.953, 17.219], [9.59, 5.505, 14.676], [4.675, 1.807, 23.331], [1.576, 0.213, 16.924], [4.744, 5.243, 19.612], [0.2, 1.861, 18.792], [4.521, 1.036, 19.693], [4.564, 1.369, 12.603], [1.172, 1.808, 23.33], [1.73, 6.065, 15.976], [1.171, 3.274, 21.938], [1.173, 7.058, 23.325], [3.498, 6.935, 19.587], [0.405, 3.622, 16.712], [5.719, 5.208, 13.994], [6.431, 0.517, 23.703], [4.674, 3.269, 21.936], [2.924, 5.765, 23.69], [9.927, 9.645, 22.232], [8.17, 5.8, 21.748], [2.923, 4.388, 22.226], [8.172, 3.273, 21.94], [1.166, 5.798, 21.745], [5.471, 5.273, 17.72], [6.362, 7.21, 19.223], [5.95, 9.907, 20.061], [1.265, 6.93, 19.77], [0.954, 5.463, 18.491], [2.924, 8.205, 23.756], [3.039, 9.713, 20.154], [4.692, 8.576, 19.188], [6.603, 4.711, 20.19], [6.425, 5.765, 23.704], [9.828, 7.063, 20.05], [6.424, 8.207, 23.762], [2.622, 4.275, 15.26], [6.43, 9.64, 22.234], [8.182, 0.55, 21.75], [1.364, 0.005, 19.04], [8.419, 5.724, 19.666], [6.423, 4.392, 22.231], [8.601, 6.019, 17.602], [9.922, 2.959, 23.758], [2.924, 0.516, 23.699], [8.176, 7.055, 23.332], [2.923, 2.957, 23.756], [5.574, 1.519, 16.328], [10.012, 10.199, 19.994], [1.176, 8.525, 21.934], [9.921, 5.766, 23.7], [2.927, 9.641, 22.231], [8.929, 1.046, 15.48], [5.142, 2.822, 19.178], [6.634, 0.499, 14.126], [5.568, 9.429, 12.405], [2.542, 8.15, 16.52], [1.353, 4.392, 13.722], [7.263, 0.219, 16.444], [7.992, 2.058, 13.821], [4.652, 4.162, 15.317], [10.119, 8.222, 14.265], [0.354, 1.709, 15.708], [6.182, 3.178, 11.224], [5.206, 3.318, 17.166], [2.992, 3.612, 17.311], [7.449, 8.605, 16.162], [3.554, 0.806, 16.169], [1.552, 6.862, 12.766], [8.196, 7.463, 14.462], [1.39, 8.458, 18.483]]}, "structure_after_r2SCAN": {"cell_angstrom": [10.5, 10.5, 29.0], "elements": "O O Si O O O O Si Si O O Si O O O Si O O Si Si Si O O Si O O O Si O O Si Si O O O O O Si Si O O O Si Si O O Si O O Si O O O O O O O O O Si O Si Si O O O O Si Si O O Si O Hf O Hf O Hf Hf O O Hf Hf O O O O Hf O O O O O O O Hf O Hf O Hf O Hf O O Hf O O Hf O O O Hf O Hf O O O O O Hf O O O Hf O O O O Hf Hf O Hf Hf Hf O O O Hf O O O O O Hf O O O O Ca O In In O O In Ca In O O In O In O", "tags": "0111010001010011100100100000110011000100101011101110101000011010111101111122111211212222112221121111121221112222222211111211121212211212222112221111111111111111111", "positions_angstrom": [[2.293, 9.936, 7.214], [7.718, 0.474, 9.99], [5.534, 8.031, 11.813], [2.793, 5.373, 10.866], [10.026, 10.475, 7.419], [9.589, 7.602, 11.882], [7.614, 9.796, 6.11], [3.198, 8.731, 6.62], [0.568, 2.601, 8.687], [9.879, 3.095, 13.838], [9.346, 1.275, 5.322], [5.229, 0.185, 13.432], [1.461, 1.271, 8.695], [9.196, 4.045, 5.454], [3.745, 5.62, 13.366], [6.575, 6.336, 9.818], [2.75, 1.977, 19.198], [6.15, 9.936, 8.266], [1.002, 10.329, 8.114], [10.307, 4.595, 13.429], [3.392, 6.002, 7.496], [3.493, 7.612, 7.773], [6.462, 7.21, 12.896], [0.441, 7.893, 5.82], [5.853, 1.203, 6.304], [0.282, 7.858, 7.461], [1.754, 5.787, 7.562], [6.083, 5.442, 6.762], [8.19, 6.18, 10.086], [4.824, 0.479, 10.231], [0.398, 6.431, 8.272], [9.341, 2.633, 6.243], [5.8, 5.285, 10.733], [3.802, 2.921, 10.49], [2.081, 8.043, 5.548], [0.166, 2.857, 7.145], [4.703, 9.292, 6.138], [3.01, 4.204, 9.794], [6.062, 10.117, 6.65], [10.09, 9.16, 5.238], [7.971, 1.175, 18.127], [6.029, 2.026, 8.765], [2.976, 6.355, 12.145], [9.2, 10.286, 6.014], [0.99, 9.526, 9.555], [1.524, 3.718, 9.343], [1.036, 10.321, 10.988], [9.614, 5.577, 7.676], [10.116, 0.559, 11.192], [3.796, 1.384, 11.113], [9.671, 2.417, 9.498], [6.267, 6.156, 8.204], [3.977, 7.569, 11.745], [4.55, 5.86, 6.295], [2.325, 0.796, 11.17], [10.116, 6.56, 5.308], [7.469, 5.895, 5.988], [5.995, 3.833, 6.765], [8.076, 2.392, 7.223], [6.212, 0.524, 9.412], [4.152, 10.211, 14.539], [9.087, 5.544, 6.099], [8.928, 1.442, 10.574], [3.85, 4.76, 8.466], [1.13, 9.368, 12.259], [9.773, 5.007, 11.918], [6.172, 7.851, 10.32], [0.387, 8.057, 12.815], [6.465, 2.39, 7.248], [8.148, 2.293, 11.654], [0.277, 6.453, 9.855], [9.547, 6.266, 10.933], [6.744, 3.81, 13.265], [9.115, 1.574, 19.54], [4.863, 0.869, 21.542], [8.355, 2.131, 23.121], [9.811, 4.537, 19.856], [10.534, 5.771, 16.47], [1.752, 3.718, 18.582], [6.601, 3.282, 23.55], [4.364, 10.676, 17.832], [6.613, 7.219, 17.005], [10.101, 4.716, 22.019], [3.08, 4.68, 19.878], [4.862, 6.118, 21.537], [10.108, 0.84, 23.495], [1.351, 0.874, 21.538], [4.857, 7.378, 23.118], [2.379, 2.427, 14.921], [6.905, 6.206, 15.209], [10.11, 8.531, 23.548], [8.358, 8.847, 21.735], [4.86, 8.845, 21.73], [4.873, 8.218, 17.013], [9.655, 5.669, 14.524], [4.856, 2.131, 23.121], [1.658, 0.511, 16.766], [4.91, 5.57, 19.428], [0.302, 2.154, 18.629], [4.671, 1.323, 19.497], [4.601, 1.483, 12.531], [1.352, 2.131, 23.12], [1.841, 6.314, 15.736], [1.352, 3.598, 21.729], [1.354, 7.382, 23.115], [3.646, 7.241, 19.42], [0.525, 3.904, 16.508], [5.782, 5.361, 13.813], [6.611, 0.84, 23.493], [4.854, 3.592, 21.726], [3.104, 6.089, 23.48], [10.108, 9.968, 22.022], [8.35, 6.124, 21.538], [3.103, 4.712, 22.016], [8.352, 3.597, 21.731], [1.346, 6.122, 21.535], [5.534, 5.541, 17.514], [6.451, 7.484, 19.02], [6.098, 10.201, 19.83], [1.432, 7.222, 19.568], [1.128, 5.778, 18.258], [3.105, 8.529, 23.546], [3.214, 10.033, 19.954], [4.815, 8.871, 18.972], [6.784, 5.024, 19.973], [6.605, 6.089, 23.494], [10.002, 7.419, 19.821], [6.605, 8.53, 23.552], [2.677, 4.483, 15.082], [6.61, 9.964, 22.024], [8.363, 0.873, 21.54], [1.526, 0.294, 18.852], [8.603, 6.06, 19.474], [6.603, 4.716, 22.021], [8.713, 6.312, 17.399], [10.102, 3.282, 23.548], [3.105, 0.839, 23.489], [8.356, 7.378, 23.122], [3.104, 3.28, 23.546], [5.711, 1.791, 16.092], [10.182, 10.43, 19.796], [1.357, 8.848, 21.724], [10.101, 6.09, 23.49], [3.108, 9.964, 22.021], [9.0, 1.198, 15.354], [5.329, 3.085, 18.981], [6.698, 0.578, 13.983], [5.517, 9.554, 12.301], [2.693, 8.441, 16.265], [1.395, 4.546, 13.537], [7.313, 0.382, 16.279], [8.023, 2.204, 13.758], [4.719, 4.361, 15.154], [10.211, 8.335, 14.248], [0.412, 1.941, 15.594], [6.187, 3.247, 11.157], [5.317, 3.571, 16.99], [3.085, 3.807, 17.123], [7.52, 8.793, 15.943], [3.64, 1.127, 16.018], [1.553, 6.956, 12.622], [8.267, 7.589, 14.32], [1.608, 8.758, 18.287]]}, "run_times": ["melt and quench of 2 cells with the learned potential PET-MAD, 64 runs (163 atoms): 2,152 to 5,158 s each on 4 vCPUs (AMD EPYC, Intel Xeon).", "r²SCAN relaxation, 127 runs (163 atoms): 127 to 1,056 s each on 16 vCPUs (AMD EPYC, Intel Xeon).", "HSE06 single point, 4 runs (163 atoms): 449 to 488 s each on 16 vCPUs (AMD EPYC)."]}